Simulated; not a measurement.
{"formula": "YRh3P2", "space_group": "C2/m", "property": "optical response and colour of a metal", "method": {"name": "r²SCAN", "program": "dft", "known_error": "In our tests on 21 metals, its reflectance near 633 nm missed the measured one by 4 percentage points in the median, but by 19 to 28 in copper, TiN and AuAl₂, and in an earlier test by 38 in VN."}, "notes": ["The spectrum is that of independent particles, without local fields or spin–orbit coupling. The free electrons' damping isn't calculated, but taken as 0.1 eV. The transitions between bands are smeared by 0.1 eV, and their lifetimes, which would smooth peaks and dips, are left out.", "A reflectance is a flat surface's at normal incidence, and the colour is that of its mirror reflection in daylight. They and ε are means over polarisations. The film is free-standing and has that mean ε, and the sunlight is AM1.5G. The sphere is far smaller than the wavelength, and a value for a range is a mean over photon energy.", "The lowest plasmon is taken as the first energy at which ε₁ rises through zero with an ε₂ under 2, or under 5 if that zero is sharp. The strongest peak of energy loss can lie far higher. Over 8 eV ε₁ often grazes zero, so the plasmon can be many eV wide, and another zero could have counted. Its energy hasn't been tested against measurement."], "caution": "The crystal's structure or ground state is in some doubt; see the notes after the results.", "values": {"unscreened_plasma_energy_of_free_electrons_eV": 2.26, "least_unscreened_plasma_energy_over_polarisations_eV": 1.22, "polarisation_of_plasmon_and_onset": "in the direction in which the crystal conducts best", "lowest_plasmon_eV": 19.45, "interband_onset_eV": null, "reflectance_percent": {"450 nm": 48, "550 nm": 51, "633 nm": 53, "650 nm": 53}, "permittivity_at_633_nm": {"ε1": 5.7, "ε2": 24}, "interband_ε2": {"0.5 eV": 44, "0.75 eV": 31, "1 eV": 28, "1.25 eV": 26, "1.5 eV": 23, "2 eV": 23, "3 eV": 13, "5 eV": 8.4}, "colour_CIELAB": {"L*": 77, "a*": 0, "b*": 3, "C*": 4}, "sunlight_absorbed_by_an_opaque_piece_percent": 48, "daylight_through_a_10_nm_film_percent": 22, "width_of_hyperbolic_range_eV": 0.0, "absorption_of_a_small_sphere_in_water_um2_per_um3": {"400 to 700 nm": 14, "700 to 1350 nm": 4.5}, "mean_interband_ε2_from_800_to_2500_nm": 29}, "structure": {"cell": {"a": 15.686, "b": 3.849, "c": 9.601, "beta": 107.49}, "sites": [["Y", "2a", 0, 0, 0], ["Y", "4i", 0.1541, 0, 0.6929], ["Rh", "2d", 0, 0.5, 0.5], ["Rh", "4i", 0.0408, 0, 0.324], ["Rh", "4i", 0.2226, 0, 0.3942], ["Rh", "4i", 0.3227, 0, 0.048], ["Rh", "4i", 0.3724, 0, 0.7943], ["P", "4i", 0.1988, 0, 0.1333], ["P", "4i", 0.3626, 0, 0.5491], ["P", "4i", 0.4605, 0, 0.2214]], "relaxed_in": "r²SCAN", "starting_structure": "a calculated one from the Alexandria database"}, "ground_state": {"method": "r²SCAN", "program": "dft", "energy_above_hull_meV_per_atom": 13, "magnetic_order": "none"}, "notes_on_the_results": {"notes": ["The free electrons' plasma energy is 2.26 eV (2.7 at 5° from a, 2.6 along b and 1.2 nearly perpendicular to the ab plane). The plasmon is given for light polarised in the direction in which the crystal conducts best. That polarisation's ε₁ first rises through zero at 0.37 eV, but with an ε₂ of 64 that is too damped to count as a plasmon. The lowest zero that is sharp, or has little loss, is the plasmon at 19.45 eV.", "For light polarised in the direction in which the crystal conducts best, the ε₂ of the transitions between bands is already over 1 at 0.3 eV, the lowest energy that is looked at, so no onset is given. A clear window, in which it stays under 1 just above the plasmon, is looked for only where the plasmon lies under 5 eV.", "At 633 nm, by axis, ε is 1.2 + 27i at 34° from c, 7.8 + 28i at 51° from a and 8.1 + 18i along b. Depending on the polarisation, the reflectance runs from 47 to 57%, a contrast of 10 points.", "The absorption of a small sphere of it in water has no strong, clear peak between 0.5 and 5 eV, but rises to 50 μm² per μm³ by 5 eV. The sphere's plasmon needs ε₁ near −3.5 and a small ε₂.", "From 2.26 eV to 2.93 eV, ε₁ is negative for one polarisation and positive for another, and that is the widest of several such stretches. But to count as hyperbolic it has to be larger in size than ε₂ in both, and no such range is 0.05 eV wide. Within that stretch it comes nearest at 2.48 eV, where ε is −1.1 + 17i along a and 3.9 + 19i along b.", "The remaining notes are on the crystal's structure and ground state.", "The crystal lies 13 meV per atom above another structure of this formula, one built by analogy with a form of YCo₃P₂, in space group Pmmn."]}, "run_times": {"this_property": ["r²SCAN single point with independent-particle optics (18 atoms, 240 k-points, 253 bands, k·p interpolation between the k-points): 1.7 min on 16 vCPUs (AMD EPYC)."]}}